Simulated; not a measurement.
{"material": "amorphous Ga₀.₈Hf₀.₂O₁.₃₇N₀.₁₅ on Si", "family": "amorphous insulators on silicon, germanium and other cubic channels", "design": {"channel": "Si", "host": "Ga", "guest": "Hf", "share": 0.2, "nitrogen": 0.1}, "what": "one cell of amorphous Ga₀.₈Hf₀.₂O₁.₃₇N₀.₁₅", "formula": "Ga37Hf9N7O63", "method": "Quenched from the melt with the learned potential PET-MAD, which also gave the vibrations, and relaxed with its cell in r²SCAN (our DFT code). The gap with vibrations is from one snapshot, so its difference from the gap at rest is noisy. A gap is at Γ. It passes over one filled level for every 20 anions, and up to as many empty ones that are spread over fewer than ten atoms. The optical permittivity is from r²SCAN in VASP.", "check_against_measurements": {"summary": "This method failed its check, against internal photoemission from one group on 12 channels and photoemission from seven groups on silicon. Between channels, a change in the insulator's conduction edge over the channel's valence edge was 0.68 eV off (root mean square), where 0.5 was allowed and predicting no change gives 0.70. A change of insulator was 0.69 eV off for electrons, against 0.64, and 0.87 for holes, against 0.92. Without silica, both were about twice as far off as predicting no change. Against internal photoemission, the conduction edges of insulators other than silica lay 0.5 eV too low on silicon, on average, and 0.5 eV too high on germanium. Barriers for holes were 0.7 eV too high on average, and Al₂O₃'s and HfO₂'s on silicon 0.9 to 2.3 eV too high. Nine of the alloy channels weren't compared, SiGe among them. The channel's gap, which the barrier for electrons subtracts, is unchecked, as are the density, the permittivity and the bonds.", "properties": {}}, "caveats": ["By our own rule, a cell is partly crystallised if its cations' strongest Bragg peak is over half a perfect crystal's. Glassy ones have 0.15 to 0.4 of it, and some lie between.", "The hybrid's gaps of these glasses can miss those of real films by about 2 eV either way. Silica's is 9.9 eV against a measured 8.9 (Afanas'ev and Stesmans, 2000)."], "quench_ps": 14.7, "partly_crystallised": false, "density_g_cm3": 5.783, "optical_permittivity_zz": 3.654, "gap_ev": {"r2scan": 2.859, "hse06": 3.86, "dielectric_dependent_pbe0": 4.807, "dielectric_dependent_pbe0_with_vibrations": 4.551}, "cations": {"Ga": {"anions_around": 4.189, "median_bond_angstrom": 1.879}, "Hf": {"anions_around": 6.333, "median_bond_angstrom": 2.102}}, "largest_force_left_ev_angstrom": 0.034, "structure_from_learned_potential": {"lattice_angstrom": [[11.514, 0.0, 0.0], [0.0, 11.514, 0.0], [0.0, 0.0, 11.514]], "sites_fractional": [["Ga", 0.7517, 0.2347, 0.9919], ["O", 0.7954, 0.7197, 0.1796], ["O", 0.6787, 0.5283, 0.2147], ["O", 0.7709, 0.1227, 0.4284], ["O", 0.6969, 0.359, 0.9092], ["O", 0.1273, 0.3605, 0.8318], ["Ga", 0.3631, 0.9607, 0.0546], ["Ga", 0.0582, 0.8642, 0.419], ["O", 0.7057, 0.7188, 0.7702], ["Ga", 0.6512, 0.3659, 0.2272], ["O", 0.2429, 0.5001, 0.0507], ["O", 0.5433, 0.5761, 0.4572], ["Ga", 0.1646, 0.256, 0.2407], ["Hf", 0.8392, 0.4801, 0.9352], ["Hf", 0.9079, 0.7293, 0.0275], ["O", 0.3575, 0.3182, 0.9732], ["O", 0.8122, 0.4793, 0.7601], ["Hf", 0.0561, 0.3603, 0.4576], ["O", 0.1879, 0.9769, 0.061], ["O", 0.2926, 0.2016, 0.735], ["Ga", 0.247, 0.4198, 0.9139], ["Ga", 0.0856, 0.8639, 0.6712], ["O", 0.6226, 0.8229, 0.0141], ["O", 0.2907, 0.1458, 0.23], ["Ga", 0.9441, 0.1242, 0.388], ["Ga", 0.3935, 0.1874, 0.8712], ["O", 0.1578, 0.2732, 0.578], ["N", 0.3451, 0.0288, 0.9052], ["O", 0.8985, 0.1436, 0.2296], ["O", 0.4693, 0.5841, 0.0854], ["O", 0.7746, 0.3274, 0.1319], ["O", 0.3326, 0.8189, 0.1246], ["O", 0.4984, 0.0334, 0.1129], ["O", 0.4617, 0.2631, 0.3929], ["Ga", 0.6518, 0.9717, 0.0749], ["Ga", 0.5971, 0.8082, 0.8496], ["O", 0.9573, 0.7463, 0.3774], ["O", 0.5347, 0.8509, 0.4751], ["O", 0.0855, 0.0283, 0.6229], ["Ga", 0.2455, 0.3523, 0.6835], ["Ga", 0.1759, 0.0157, 0.9043], ["O", 0.8612, 0.8503, 0.9026], ["Ga", 0.3561, 0.8969, 0.7926], ["O", 0.5644, 0.0983, 0.5616], ["N", 0.711, 0.9351, 0.2396], ["O", 0.677, 0.381, 0.3894], ["Ga", 0.861, 0.8492, 0.2733], ["Ga", 0.6919, 0.5354, 0.4322], ["O", 0.1639, 0.8168, 0.5317], ["O", 0.9286, 0.2538, 0.7447], ["Ga", 0.4514, 0.9944, 0.5095], ["Ga", 0.2287, 0.6679, 0.5056], ["Ga", 0.5563, 0.0651, 0.7215], ["Ga", 0.4677, 0.7076, 0.4858], ["O", 0.9357, 0.9619, 0.3881], ["Ga", 0.8514, 0.3611, 0.6567], ["N", 0.7517, 0.0746, 0.9971], ["O", 0.2103, 0.3599, 0.3545], ["Ga", 0.6878, 0.5737, 0.7036], ["Ga", 0.8689, 0.745, 0.7751], ["Ga", 0.8447, 0.5611, 0.2201], ["O", 0.1097, 0.5648, 0.4896], ["Ga", 0.2166, 0.1242, 0.6133], ["O", 0.3613, 0.6671, 0.6064], ["O", 0.5088, 0.3231, 0.1545], ["O", 0.5283, 0.7488, 0.2452], ["O", 0.1904, 0.8879, 0.7924], ["O", 0.9431, 0.4488, 0.5607], ["O", 0.8408, 0.5622, 0.3744], ["N", 0.9652, 0.7563, 0.6475], ["N", 0.5395, 0.1981, 0.8084], ["O", 0.3362, 0.7053, 0.3882], ["O", 0.7615, 0.6043, 0.5651], ["O", 0.9503, 0.2154, 0.5209], ["O", 0.1693, 0.9097, 0.3087], ["O", 0.47, 0.014, 0.3422], ["Ga", 0.4178, 0.5255, 0.6661], ["O", 0.9241, 0.6293, 0.8787], ["Hf", 0.6229, 0.665, 0.1113], ["Ga", 0.2282, 0.0513, 0.3486], ["Hf", 0.3634, 0.665, 0.2204], ["O", 0.0863, 0.7205, 0.0194], ["O", 0.6414, 0.9542, 0.8012], ["Hf", 0.938, 0.6286, 0.5165], ["Hf", 0.4665, 0.1654, 0.2408], ["O", 0.1045, 0.1533, 0.3584], ["O", 0.0892, 0.28, 0.1088], ["O", 0.975, 0.3542, 0.309], ["O", 0.3447, 0.4249, 0.5567], ["O", 0.0534, 0.0992, 0.8656], ["O", 0.9099, 0.3078, 0.9758], ["O", 0.8517, 0.0166, 0.7136], ["O", 0.424, 0.9728, 0.671], ["O", 0.3024, 0.4743, 0.7713], ["Ga", 0.1082, 0.5733, 0.1016], ["Ga", 0.4021, 0.4332, 0.1038], ["O", 0.3791, 0.4889, 0.2653], ["O", 0.2981, 0.056, 0.4921], ["Hf", 0.1446, 0.8322, 0.1448], ["N", 0.5579, 0.4878, 0.7276], ["Ga", 0.952, 0.12, 0.6581], ["O", 0.9686, 0.856, 0.1511], ["Ga", 0.5703, 0.887, 0.3168], ["Ga", 0.6046, 0.3395, 0.7724], ["Ga", 0.936, 0.292, 0.1615], ["Ga", 0.0235, 0.2517, 0.8792], ["N", 0.9473, 0.5413, 0.0964], ["O", 0.6374, 0.1929, 0.2699], ["O", 0.185, 0.6653, 0.2138], ["O", 0.7047, 0.3005, 0.6231], ["Ga", 0.7558, 0.0885, 0.2699], ["Hf", 0.644, 0.2279, 0.4727], ["O", 0.4446, 0.7775, 0.8379], ["Ga", 0.3629, 0.393, 0.3993], ["Ga", 0.7951, 0.9974, 0.8577], ["O", 0.734, 0.6035, 0.9931]]}, "structure_after_r2scan": {"lattice_angstrom": [[11.599, -0.001, -0.026], [-0.001, 11.296, -0.058], [-0.026, -0.058, 11.599]], "sites_fractional": [["Ga", 0.7528, 0.2354, 0.9944], ["O", 0.7948, 0.7199, 0.18], ["O", 0.6777, 0.5261, 0.2138], ["O", 0.7713, 0.1229, 0.4287], ["O", 0.6991, 0.3586, 0.9077], ["O", 0.1287, 0.3644, 0.835], ["Ga", 0.3636, 0.9581, 0.0513], ["Ga", 0.061, 0.8637, 0.4154], ["O", 0.7094, 0.7192, 0.7726], ["Ga", 0.6518, 0.3616, 0.2284], ["O", 0.2433, 0.5052, 0.0521], ["O", 0.5401, 0.5683, 0.4542], ["Ga", 0.1636, 0.2642, 0.2452], ["Hf", 0.84, 0.4797, 0.9334], ["Hf", 0.9062, 0.7314, 0.0296], ["O", 0.3585, 0.3207, 0.9708], ["O", 0.8115, 0.4802, 0.7583], ["Hf", 0.0593, 0.3644, 0.4595], ["O", 0.1891, 0.979, 0.0569], ["O", 0.2929, 0.2027, 0.7357], ["Ga", 0.2487, 0.4267, 0.9143], ["Ga", 0.0864, 0.8608, 0.6689], ["O", 0.6209, 0.8207, 0.0132], ["O", 0.2898, 0.1522, 0.2342], ["Ga", 0.9427, 0.1267, 0.3914], ["Ga", 0.3948, 0.1866, 0.8689], ["O", 0.1563, 0.2754, 0.5816], ["N", 0.3475, 0.0253, 0.9028], ["O", 0.8992, 0.1442, 0.2331], ["O", 0.4701, 0.5807, 0.0817], ["O", 0.7763, 0.3254, 0.1344], ["O", 0.3295, 0.8162, 0.121], ["O", 0.497, 0.0308, 0.1139], ["O", 0.4647, 0.2646, 0.3941], ["Ga", 0.6505, 0.9708, 0.0772], ["Ga", 0.5975, 0.8049, 0.8501], ["O", 0.9604, 0.744, 0.3757], ["O", 0.5331, 0.8478, 0.4724], ["O", 0.0849, 0.0271, 0.623], ["Ga", 0.2458, 0.3559, 0.6852], ["Ga", 0.1798, 0.014, 0.9005], ["O", 0.8617, 0.8522, 0.9045], ["Ga", 0.3578, 0.8911, 0.7891], ["O", 0.5642, 0.0956, 0.5602], ["N", 0.7097, 0.9336, 0.2402], ["O", 0.6809, 0.3789, 0.3887], ["Ga", 0.8611, 0.8488, 0.2747], ["Ga", 0.6907, 0.5362, 0.4314], ["O", 0.1623, 0.814, 0.5293], ["O", 0.9308, 0.2567, 0.7464], ["Ga", 0.449, 0.9924, 0.5085], ["Ga", 0.2287, 0.6637, 0.5025], ["Ga", 0.5555, 0.0628, 0.7184], ["Ga", 0.4652, 0.703, 0.4814], ["O", 0.9377, 0.962, 0.3895], ["Ga", 0.8523, 0.36, 0.6546], ["N", 0.7488, 0.0735, 0.9981], ["O", 0.2133, 0.3655, 0.3608], ["Ga", 0.6887, 0.5744, 0.7014], ["Ga", 0.8713, 0.7446, 0.7772], ["Ga", 0.8436, 0.5589, 0.2197], ["O", 0.1074, 0.5612, 0.4897], ["Ga", 0.2153, 0.1242, 0.6151], ["O", 0.3606, 0.6701, 0.6034], ["O", 0.512, 0.3184, 0.1514], ["O", 0.525, 0.7464, 0.2433], ["O", 0.1933, 0.8843, 0.7881], ["O", 0.9405, 0.4505, 0.5598], ["O", 0.8364, 0.5656, 0.3731], ["N", 0.9639, 0.7553, 0.6493], ["N", 0.5387, 0.1982, 0.8056], ["O", 0.3346, 0.6994, 0.385], ["O", 0.7588, 0.6085, 0.5632], ["O", 0.9494, 0.2169, 0.5253], ["O", 0.1697, 0.9129, 0.3074], ["O", 0.4688, 0.0134, 0.3428], ["Ga", 0.418, 0.5301, 0.6698], ["O", 0.9259, 0.6288, 0.8804], ["Hf", 0.6218, 0.6622, 0.1108], ["Ga", 0.2271, 0.0574, 0.351], ["Hf", 0.36, 0.6616, 0.2158], ["O", 0.0837, 0.722, 0.0204], ["O", 0.6395, 0.9533, 0.8013], ["Hf", 0.935, 0.6301, 0.5152], ["Hf", 0.465, 0.1643, 0.2419], ["O", 0.1029, 0.1598, 0.3625], ["O", 0.0896, 0.2838, 0.1129], ["O", 0.979, 0.3594, 0.3101], ["O", 0.3448, 0.4273, 0.5595], ["O", 0.0585, 0.0996, 0.8622], ["O", 0.9109, 0.3058, 0.9774], ["O", 0.8493, 0.0187, 0.7167], ["O", 0.4239, 0.969, 0.6687], ["O", 0.3031, 0.4803, 0.7731], ["Ga", 0.1054, 0.5733, 0.1032], ["Ga", 0.4052, 0.4281, 0.1013], ["O", 0.3793, 0.484, 0.2608], ["O", 0.2974, 0.0578, 0.4933], ["Hf", 0.1431, 0.8361, 0.1435], ["N", 0.5579, 0.4909, 0.7284], ["Ga", 0.9526, 0.1192, 0.6608], ["O", 0.9676, 0.8587, 0.1537], ["Ga", 0.5701, 0.8858, 0.3164], ["Ga", 0.6064, 0.3402, 0.7719], ["Ga", 0.9374, 0.2931, 0.1636], ["Ga", 0.0247, 0.2539, 0.8796], ["N", 0.9457, 0.5404, 0.0969], ["O", 0.6357, 0.1896, 0.2703], ["O", 0.1821, 0.6672, 0.2154], ["O", 0.7045, 0.2998, 0.6239], ["Ga", 0.7568, 0.0888, 0.2707], ["Hf", 0.6438, 0.2272, 0.4744], ["O", 0.447, 0.7703, 0.834], ["Ga", 0.3668, 0.3966, 0.4019], ["Ga", 0.7909, 0.9975, 0.8582], ["O", 0.7357, 0.6029, 0.9944]]}, "run_times": ["r²SCAN and HSE06 on the channel's crystal in our DFT code (8 atoms): 26 s on 16 vCPUs (Intel Xeon).", "melt, quench and vibrations of the glass with PET-MAD, 6 runs (116 atoms): 2,248 to 2,426 s each on 4 vCPUs (AMD EPYC).", "r²SCAN relaxation of the glass in our DFT code, 6 runs (116 atoms): 146 to 1,427 s each on 16 vCPUs (AMD EPYC, Intel Xeon).", "levels of the glass in our DFT code, once with HSE06 and twice with dielectric-dependent PBE0, 6 runs (116 atoms): 472 to 779 s each on 16 vCPUs (AMD EPYC, Intel Xeon).", "melt and quench of the insulator on the channel with PET-MAD, 10 runs (242 atoms): 514 to 1,281 s each on 16 vCPUs (AMD EPYC, Intel Xeon).", "r²SCAN relaxation of the stack in our DFT code, 10 runs (242 atoms): 130 to 338 s each on 16 vCPUs (AMD EPYC, Intel Xeon)."]}